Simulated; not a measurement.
{"formula": "AgZnNiF6", "space_group": "C2/c", "property": "magnetic ordering temperature, exchange couplings and magnons", "method": {"name": "r²SCAN+U (U = 2.4 eV on Ni) fit to collinear orders' energies, with a classical Monte Carlo", "program": "The DFT code and UppASD 6.0.2", "known_error": "On oxides and fluorides with a U it was mostly too low, and came within a quarter of the measured ordering temperature for 7 of 9 in our first test but only 1 of 11 in a second, where it gave 0.1 to 2 times the measured one, and it was far too high for a ferromagnetic iodide."}, "notes": ["Those differ slightly, which adds to the error of any difference between the runs, and can by itself fail a check.", "These values belong to the calculated collinear order, which may well not be the real one, and another order would have others.", "The couplings are from the energies of collinear orders, with the relaxed crystal held. 24 runs were made, in cells of up to 72 atoms. The k-meshes have 24 to 54 points.", "In a ferrimagnet the Curie–Weiss temperature describes only the susceptibility far above the transition, and says little about the transition itself.", "The Curie–Weiss temperature is much rougher than an ordering temperature, and can have the wrong sign where couplings compete.", "A coupling's neighbours are the number of such pairs that an atom of its first site has, on average.", "With a U the couplings and magnons may still be too strong. Classical spins order too low, which can hide that in the temperature.", "The remaining notes are on the crystal's structure and ground state.", "r²SCAN+U can choose the wrong magnetic order, or give one to a crystal that really has none."], "caution": "The crystal's structure or ground state is in some doubt; see the notes after the results.", "values": {"curie_temperature_K": 68, "mean_field_temperature_K": 152, "curie_weiss_temperature_K": -132, "model_keeps_the_order": true, "magnon_bandwidth_meV": 86, "spin_wave_stiffness_meV_Å2": 135, "exchange_stiffness_pJ_per_m": 0.48, "mean_spins_with_what_they_induce_μB": {"Ag": 1.0, "Ni": 2.0}, "chief_couplings": [{"pair": "Ag–Ni", "distance_Å": 3.72, "neighbours": 2, "spins": "opposed", "J_meV": -6.0}, {"pair": "Ag–Ni", "distance_Å": 3.81, "neighbours": 2, "spins": "opposed", "J_meV": -14.2}, {"pair": "Ag–Ni", "distance_Å": 4.02, "neighbours": 2, "spins": "opposed", "J_meV": 0.24}, {"pair": "Ag–Ni", "distance_Å": 6.43, "neighbours": 2, "spins": "opposed", "J_meV": -0.15}, {"pair": "Ag–Ni", "distance_Å": 6.49, "neighbours": 2, "spins": "opposed", "J_meV": -0.15}, {"pair": "Ag–Ag", "distance_Å": 4.76, "neighbours": 2, "spins": "parallel", "J_meV": 0.36}, {"pair": "Ag–Ag", "distance_Å": 6.92, "neighbours": 2, "spins": "parallel", "J_meV": -1.5}, {"pair": "Ag–Ag", "distance_Å": 7.06, "neighbours": 4, "spins": "parallel", "J_meV": 0.24}, {"pair": "Ni–Ni", "distance_Å": 5.15, "neighbours": 2, "spins": "parallel", "J_meV": -0.38}, {"pair": "Ni–Ni", "distance_Å": 5.28, "neighbours": 4, "spins": "parallel", "J_meV": -0.08}, {"pair": "Ni–Ni", "distance_Å": 5.49, "neighbours": 2, "spins": "parallel", "J_meV": -0.3}]}, "structure": {"cell": {"a": 5.152, "b": 9.213, "c": 9.528, "beta": 91.56}, "sites": [["Ag", "4a", 0, 0, 0], ["Zn", "4e", 0, 0.3167, 0.25], ["Ni", "4e", 0, 0.6482, 0.25], ["F", "8f", 0.1596, 0.4864, 0.363], ["F", "8f", 0.1832, 0.1534, 0.3682], ["F", "8f", 0.1872, 0.2013, 0.8585]], "relaxed_in": "r²SCAN+U (U = 2.4 eV on Ni)", "starting_structure": "a calculated one from the Alexandria database"}, "ground_state": {"method": "r²SCAN+U", "program": "dft", "energy_above_hull_meV_per_atom": 32, "magnetic_order": "ferrimagnetic", "kind_of_order_is_decided_in_this_method": false}, "notes_on_the_results": {"notes": ["They are fitted to E = −Σ J e·e over pairs of unit vectors, so a positive J favours parallel spins. There are 16 couplings, out to 7.1 Å, which take in those of longer bonds. Of the couplings, 5 are too small to tell from none, and taken as none. The fit has no separate term for one bond within that reach. The fit misses the energies by 0.06 meV per spin, where those energies span 41 meV per spin. Divalent silver is like divalent copper, for which KCuF₃ came out over four times too warm, and it has hardly been tested here.", "All of one atom's couplings add up to: Ag +39.4, Ni +38.9 meV. In such a sum each counts as positive where it favours this order. In the model, parallel spins lie 41 meV per spin above this order, with the structure held.", "In the model this order is stable against every small turn, so no spiral, canting or other order lies lower.", "The magnons are from linear spin-wave theory without anisotropy. Their stiffness is the geometric mean of three principal values that run from 20 to 710 meV Å².", "With the same couplings, quantum spins that all had one S would have mean-field and Curie–Weiss temperatures (S + 1)/S times as large as these classical ones. But the model's moments differ in size, and if the real spins do too, no such factor holds.", "The remaining notes are on the crystal's structure and ground state.", "The crystal's relaxation began in space group P-31c with 18 atoms in the primitive cell, and didn't keep that symmetry.", "The magnetic order is undecided, since the lowest states are too close to rank with confidence.", "The gap depends on the order: in r²SCAN+U and on the same k-points, another state, with opposed spins and no net moment, has a gap that is 0.15 eV wider.", "The crystal has moments on Ag, which has no U, and in our tests on such compounds the gap in r²SCAN+U was typically a third of HSE06's."]}, "run_times": {"this_property": ["r²SCAN+U single point, 21 runs (spin-polarised): from 19 s (36 atoms, 54 k-points) to 1.9 min (72 atoms, 24 k-points) on 16 vCPUs (AMD EPYC), summing to 19 min.", "r²SCAN+U single point, 3 runs (72 atoms, spin-polarised): from 2.1 min (3×3×3 k-mesh) to 2.6 min (24 k-points) on 16 vCPUs (AMD EPYC), summing to 7.2 min.", "UppASD, classical Heisenberg Monte Carlo temperature scan with the model's ground state and spin waves (8 spins and 72 couplings per cell, supercells of some thousands of spins): 42 s on 16 vCPUs (AMD EPYC).", "Together these used 7.1 vCPU-hours."]}}